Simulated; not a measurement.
{"formula": "Ba4SnP4", "space_group": "P4_2/nmc", "property": "band gap under pressure", "method": {"name": "r²SCAN+rVV10, from cells of slightly less and more volume with the shape and atoms relaxed, at 0 K", "program": "dft", "known_error": "In our tests of r²SCAN on nine mostly stiff crystals without moments, the gap's dE/d ln V was on average 1.0 eV from the measured one and its dE/dP 7 meV per GPa, though a soft crystal's error per GPa can be many times that."}, "notes": ["The slopes leave out spin–orbit coupling, which can change them."], "caution": "The crystal's structure or ground state is in some doubt; see the notes after the results.", "values": {"gap_slope_with_pressure_meV_per_GPa": -24.4, "gap_slope_with_log_volume_eV": 1.06, "least_direct_gap_slope_with_log_volume_eV": 1.04, "hydrostatic_bulk_modulus_GPa": 43.3}, "structure": {"origin_choice": 2, "cell": {"a": 9.259, "c": 6.888}, "sites": [["Ba", "8g", 0.25, 0.021, 0.5767], ["Sn", "2a", 0.75, 0.25, 0.75], ["P", "8g", 0.25, 0.5231, 0.0434]], "relaxed_in": "r²SCAN+rVV10", "starting_structure": "a calculated one from the Alexandria database"}, "ground_state": {"method": "r²SCAN+rVV10", "program": "dft", "energy_above_hull_meV_per_atom": 32, "band_gap_eV": 0.63, "band_gap_with_spin_orbit_eV": 0.61, "magnetic_order": "none"}, "notes_on_the_results": {"notes": ["With 2% less and more volume (steps of 0.02 in ln V), and the shape and atoms relaxed, the pressure changes by +0.90 and −0.83 GPa, which is a bulk modulus of 43.3 GPa. Each 1% of volume changes a by 0.31% and c by 0.38%.", "The r²SCAN+rVV10 gap changes by −22 meV when squeezed and by +21 meV when stretched, so dE/d ln V is 1.06 eV and dE/dP is −24.4 meV per GPa.", "The gap stays direct, so the least direct gap has nearly the same slope.", "The remaining notes are on the crystal's structure and ground state.", "At its size, the gap in r²SCAN+rVV10 is typically 20 to 40% too narrow, by our tests, and can be under half the real one."]}, "run_times": {"this_property": ["r²SCAN+rVV10 relaxation in a fixed cell, 7 runs (18 atoms, 72 k-points): from 10 s (1 step) to 22 s (4 steps) on 16 vCPUs, summing to 1.7 min.", "r²SCAN+rVV10 single point with band energies, 3 runs (18 atoms, 54 k-points, bands at 31 k-points): 9 to 13 s each on 16 vCPUs, summing to 31 s.", "Together these used 35 vCPU-minutes."]}}